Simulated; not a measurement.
{"formula": "MgVBO4", "space_group": "Cmcm", "property": "altermagnetism and spin splitting", "method": {"name": "r²SCAN+U (U = 1 eV on V)", "program": "dft", "known_error": "Its classing of a given order agreed with a second analysis for all 137 antiferromagnets in our tests, so it is as sure as the calculated order and structure."}, "notes": ["These values belong to the calculated collinear order, which may well not be the real one, and another order would have others.", "The remaining notes are on the crystal's structure and ground state.", "In our tests on oxides, the gap in r²SCAN with a U missed measured ones by 0.5 eV on average, and was about as often too wide as too narrow.", "r²SCAN+U can choose the wrong magnetic order, or give one to a crystal that really has none."], "values": {"is_altermagnet": false, "largest_spin_moment_within_a_sphere_μB": 1.5, "best_other_order_less_best_altermagnet_meV_per_magnetic_atom": -1.9}, "structure": {"cell": {"a": 5.234, "b": 7.91, "c": 6.052}, "sites": [["Mg", "4c", 0, 0.3304, 0.25], ["V", "4a", 0, 0, 0], ["B", "4c", 0, 0.6569, 0.25], ["O", "8f", 0, 0.2415, 0.5534], ["O", "8g", 0.2323, 0.5379, 0.25]], "relaxed_in": "r²SCAN+U (U = 1 eV on V)", "starting_structure": "a calculated one from the Alexandria database"}, "ground_state": {"method": "r²SCAN+U", "program": "dft", "energy_above_hull_meV_per_atom": 94, "magnetic_order": "antiferromagnetic"}, "notes_on_the_results": {"notes": ["In the calculated order, spins are opposed in all of the V–V pairs at 3.03 Å. The real crystal's pattern can be another.", "It isn't an altermagnet, since a translation takes one spin's atoms to the other's, which makes the two spins' bands the same at every k-point. Of the orders that were searched, the best altermagnet lies 1.9 meV per V higher. That compares the best order of each sort on the structure and k-points of the search's rougher runs, and so leaves out what each gains by relaxing."]}}